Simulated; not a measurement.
{"formula": "Ca3Ti5O12", "space_group": "C2/c", "property": "band gap", "method": {"name": "HSE06, without phonons or spin–orbit coupling", "program": "dft", "known_error": "In our tests on seven magnetic oxides of Ti or V, HSE06's gap was 0.9 to 2.2 eV wider than the measured one."}, "notes": ["HSE06 can hold up moments and open a false gap in a compound that is really a metal, as many with one d electron or a mixed valence are.", "Coordinates of k are in the reciprocal axes of the conventional cell.", "The remaining notes are on the crystal's structure and ground state.", "The crystal's structure is within 0.1 Å of space group R-3c.", "r²SCAN+U can choose the wrong magnetic order, or give one to a crystal that really has none.", "A U can give moments to a compound with one d electron that really has none, as it does the metal SrVO₃, and VO₂, whose ions really pair.", "With a U, an order of the d orbitals can distort a crystal far more than it really does."], "caution": "The crystal's structure or ground state is in some doubt; see the notes after the results.", "values": {"band_gap_eV": 2.36, "gap_type": "direct", "valence_top_at": "Γ", "conduction_bottom_at": "Γ", "least_direct_gap_eV": 2.36, "sizes_of_the_largest_moments_within_atomic_spheres_μB": {"Ti": 0.69}}, "structure": {"cell": {"a": 12.593, "b": 17.816, "c": 10.891, "beta": 125.3}, "sites": [["Ca", "4e", 0, 0.1244, 0.25], ["Ca", "4e", 0, 0.6251, 0.25], ["Ca", "8f", 0.0616, 0.1871, 0.6249], ["Ca", "8f", 0.1871, 0.437, 0.3758], ["Ti", "4a", 0, 0, 0], ["Ti", "4b", 0, 0.5, 0], ["Ti", "4c", 0.25, 0.25, 0], ["Ti", "4d", 0.25, 0.25, 0.5], ["Ti", "8f", 0.0621, 0.3118, 0.1254], ["Ti", "8f", 0.1888, 0.0624, 0.8743], ["Ti", "8f", 0.249, 0.1247, 0.2474], ["O", "8f", 0.0079, 0.4067, 0.1208], ["O", "8f", 0.0541, 0.2384, 0.4145], ["O", "8f", 0.08, 0.0992, 0.097], ["O", "8f", 0.086, 0.293, 0.9789], ["O", "8f", 0.1112, 0.0098, 0.4146], ["O", "8f", 0.1356, 0.4494, 0.7075], ["O", "8f", 0.1375, 0.1568, 0.8807], ["O", "8f", 0.1378, 0.4591, 0.9804], ["O", "8f", 0.1469, 0.0608, 0.6846], ["O", "8f", 0.1834, 0.2989, 0.8015], ["O", "8f", 0.2109, 0.3079, 0.3202], ["O", "8f", 0.233, 0.1473, 0.3976]], "relaxed_in": "r²SCAN+U (U = 1.4 eV on Ti)", "starting_structure": "a calculated one from the Alexandria database"}, "ground_state": {"method": "r²SCAN+U", "program": "dft", "energy_above_hull_meV_per_atom": 9, "band_gap_eV": 1.47, "magnetic_order": "antiferromagnetic", "kind_of_order_is_decided_in_this_method": false}, "notes_on_the_results": {"notes": ["The valence bands are as high at the zone-boundary point k = (0.5, 0.5, −0.5), to within 0.01 eV.", "The remaining notes are on the crystal's structure and ground state.", "The crystal's relaxation began in space group Ia-3d with 80 atoms in the primitive cell, and didn't keep that symmetry.", "The magnetic order is undecided, since the lowest states are too close to rank with confidence."]}, "run_times": {"this_property": ["HSE06 single point with band energies (80 atoms, 8 k-points, bands at 1 k-point, spin-polarised): 3.9 min on 32 vCPUs (AMD EPYC)."]}}